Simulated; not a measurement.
{"material": "Nb5Pd4P4", "space_group": "I4/m (87)", "method": "Plane-wave PAW DFT in our DFT code, on a perfect, fully ordered crystal, which may really be disordered, or stable only at another pressure or temperature. The main method, r²SCAN, relaxed it at 0 K within its space group, and searched its primitive cell for a lower electronic or magnetic state. Its Fermi surface is in r²SCAN, PBEsol, LAK (the meta-GGA of Lebeda, Aschebrock and Kümmel), HSE06 and r²SCAN with spin–orbit coupling, all from that structure and any moments, with no further search. Spin–orbit coupling is left out unless it's named. The interpolated bands were cut into sheets at a row of energies, for a thermal mean at 295 K, and Chambers's formula was summed over the electrons' semiclassical orbits on them, without magnetic breakdown. Except in any section on phonons, the scattering isn't calculated. Every state is assumed to have either the same mean free path λ or the same relaxation time, whose size then cancels from the weak-field Hall coefficient. In PBEsol and r²SCAN with spin–orbit coupling the sheets are the program's coarser ones, since the run with the usual ones failed. The Hall tensors for assumed scattering in PBEsol and r²SCAN with spin–orbit coupling, at 295 K, and any bands' parts of them, come instead from further runs, in which our own code summed the weak-field limit of Chambers's formula over the sheets' triangles, with no orbits. Those sheets were cut at the usual accuracy, though in PBEsol and r²SCAN with spin–orbit coupling without the program's optional refinement.", "definitions": "The Hall tensor R is that of E = (R B) × J, and is negative for electrons. Its mean is a third of its trace. The Hall density is 1/|eR|, from that mean, and counts the carriers only for a single round pocket. ρλ is the resistivity times an equal path, and its mean is that of the mean conductivity. The Hall mobility is the size of the mean R over the mean resistivity, so in an anisotropic metal it mixes directions. It's left out where the anisotropy is extreme, or puts it above the mobility for every choice of axes. The ballistic conductance is per area of the named plane. x lies along a, y in the plane of a and b, and z at right angles to both.", "tests": "Our tests, as shares of a Hall tensor's largest component (or of 0.5e-10 m³/C, if that is more), for assumed scattering: in the main method, finer meshes and sheets moved about 4,000 metals' tensors at 0 K by a median 0.3%, about one in 100 by over 10%, and the worst by 56%. Our own sum over the triangles stands in for the orbits where the usual sheets failed, where ρλ differs over tenfold between directions, or where the tensors at 0 and 295 K lie very far apart. In PBEsol, VASP with BoltzTraP2 repeated 131 cells of up to 8 atoms within a median 2.5% for equal paths and 5% for equal times, though a tenth were over about 20% off, and the worst 73%. The finer settings moved the mean transverse magnetoresistance at 100 T nm by a median 0.3% of itself and up to 20%, where it's over 0.001%. HSE06's k-mesh is twice as coarse as the others', and neither it nor the phonons' meshes were tested.", "lab_check": "Our Hall coefficients missed their lab check, which was fixed beforehand for equal paths. In 15 nonmagnetic compounds at room temperature, two of them silicides and none an aluminide, the main method's differed from the measured ones by a median 59%, with one sign wrong, and 5 of 14 elements' signs were wrong too. For equal times the compounds' differed by 57%, with no sign wrong. With the phonons' own scattering they differed by 39%, with no sign wrong, in the 14 that gave a value. Most of the measurements are of films or were read off figures, and three doubtful ones were left out. Other studies of three of our worst misses, which we looked for only afterwards, differ from those used by up to tenfold and lie nearer to ours, so these figures may overstate our errors up to twofold.", "with_the_phonons'_scattering": "Its phonons weren't calculated, so its stability is unchecked too.", "Hall_coefficient_at_295_K_for_assumed_scattering_1e-10_m3_C": {"r²SCAN": {"equal_mean_free_paths": {"field along a": 1.22, "field along c": 6.86, "mean": 3.1}, "equal_relaxation_times": {"field along a": 0.814, "field along c": 9.97, "mean": 3.87}}, "PBEsol": {"equal_mean_free_paths": {"field along a": 1.47, "field along c": 5.94, "mean": 2.96}, "equal_relaxation_times": {"field along a": 0.786, "field along c": 8.84, "mean": 3.47}}, "LAK": {"equal_mean_free_paths": {"field along a": 0.946, "field along c": 7.76, "mean": 3.22}, "equal_relaxation_times": {"field along a": 0.91, "field along c": 11.5, "mean": 4.43}}, "HSE06": {"equal_mean_free_paths": {"field along a": 0.766, "field along c": 9.29, "mean": 3.61}, "equal_relaxation_times": {"field along a": 0.939, "field along c": 13.0, "mean": 4.95}}, "r²SCAN with spin–orbit coupling": {"equal_mean_free_paths": {"field along a": 0.992, "field along c": 6.92, "mean": 2.97}, "equal_relaxation_times": {"field along a": 0.46, "field along c": 9.85, "mean": 3.59}}}, "its_mean_for_equal_paths": {"sign": "All 5 methods with a value have it positive, though they share that assumption.", "range_across_methods_1e-10_m3_C": 0.65, "as_percent_of_their_mean_size": 20.0}, "from_that_mean": {"r²SCAN": {"sign": "as of holes", "Hall_density_1e22_per_cm3": 2.02, "Hall_density_per_atom": 0.303, "Hall_mobility_for_each_nm_of_path_cm2_V_s": 1.33}, "PBEsol": {"sign": "as of holes", "Hall_density_1e22_per_cm3": 2.11, "Hall_density_per_atom": 0.317, "Hall_mobility_for_each_nm_of_path_cm2_V_s": 1.3}, "LAK": {"sign": "as of holes", "Hall_density_1e22_per_cm3": 1.94, "Hall_density_per_atom": 0.291, "Hall_mobility_for_each_nm_of_path_cm2_V_s": 1.37}, "HSE06": {"sign": "as of holes", "Hall_density_1e22_per_cm3": 1.73, "Hall_density_per_atom": 0.26, "Hall_mobility_for_each_nm_of_path_cm2_V_s": 1.48}, "r²SCAN with spin–orbit coupling": {"sign": "as of holes", "Hall_density_1e22_per_cm3": 2.1, "Hall_density_per_atom": 0.316, "Hall_mobility_for_each_nm_of_path_cm2_V_s": 1.25}}, "by_band_in_r²SCAN_for_equal_paths": {"about": "The bands near the Fermi level, upwards in energy, but for those with next to no part. Two that a screw axis sticks together on a face of the zone count as one.", "bands": [{"percent_of_the_conductivity": 9.1, "part_of_the_mean_Hall_coefficient_1e-10_m3_C": 4.88}, {"percent_of_the_conductivity": 87.4, "part_of_the_mean_Hall_coefficient_1e-10_m3_C": -0.208}, {"percent_of_the_conductivity": 3.0, "part_of_the_mean_Hall_coefficient_1e-10_m3_C": -1.24}, {"percent_of_the_conductivity": 0.4, "part_of_the_mean_Hall_coefficient_1e-10_m3_C": -0.329}]}, "magnetoresistance": {"about": "The rise of the resistivity in a field, in % and to no finer than 0.001, for equal paths. It depends only on the field times the path. A mean is over fields and currents along x, y and z. These values have no lab check.", "transverse_mean": {"r²SCAN": {"100 T nm": 2.6, "1000 T nm": 69.0}, "PBEsol": {"100 T nm": 2.9, "1000 T nm": 72.0}, "LAK": {"100 T nm": 2.6, "1000 T nm": 68.0}, "HSE06": {"100 T nm": 2.3, "1000 T nm": 65.0}, "r²SCAN with spin–orbit coupling": {"100 T nm": 2.4, "1000 T nm": 67.0}}, "longitudinal_mean": {"r²SCAN": {"100 T nm": 1.1, "1000 T nm": 22.0}, "PBEsol": {"100 T nm": 1.2, "1000 T nm": 23.0}, "LAK": {"100 T nm": 1.0, "1000 T nm": 22.0}, "HSE06": {"100 T nm": 1.0, "1000 T nm": 22.0}, "r²SCAN with spin–orbit coupling": {"100 T nm": 0.94, "1000 T nm": 21.0}}, "in_r²SCAN_at_100_T_nm": {"field along x": {"current along x": 1.2, "current along y": 2.4, "current along z": 2.5}, "field along y": {"current along x": 2.4, "current along y": 1.2, "current along z": 2.5}, "field along z": {"current along x": 3.0, "current along y": 3.0, "current along z": 0.91}}}, "Fermi_surface": {"r²SCAN": {"rho_lambda_1e-16_ohm_m2": {"along a": 23.9, "along c": 22.3, "mean": 23.4}, "mean_speed_1e5_m_s": 3.29, "ballistic_conductance_1e15_S_m2": {"(001)": 0.336, "(100)": 0.318, "(110)": 0.319, "(101)": 0.333, "(111)": 0.329}}, "PBEsol": {"rho_lambda_1e-16_ohm_m2": {"along a": 23.8, "along c": 21.0, "mean": 22.8}, "mean_speed_1e5_m_s": 3.07, "ballistic_conductance_1e15_S_m2": {"(001)": 0.352, "(100)": 0.322, "(110)": 0.323, "(101)": 0.348, "(111)": 0.342}}, "LAK": {"rho_lambda_1e-16_ohm_m2": {"along a": 24.2, "along c": 22.3, "mean": 23.5}, "mean_speed_1e5_m_s": 3.31, "ballistic_conductance_1e15_S_m2": {"(001)": 0.334, "(100)": 0.315, "(110)": 0.316, "(101)": 0.332, "(111)": 0.328}}, "HSE06": {"rho_lambda_1e-16_ohm_m2": {"along a": 25.5, "along c": 22.3, "mean": 24.4}, "mean_speed_1e5_m_s": 3.98, "ballistic_conductance_1e15_S_m2": {"(001)": 0.332, "(100)": 0.302, "(110)": 0.303, "(101)": 0.328, "(111)": 0.323}}, "r²SCAN with spin–orbit coupling": {"rho_lambda_1e-16_ohm_m2": {"along a": 24.4, "along c": 22.7, "mean": 23.8}, "mean_speed_1e5_m_s": 3.21, "ballistic_conductance_1e15_S_m2": {"(001)": 0.33, "(100)": 0.312, "(110)": 0.313, "(101)": 0.327, "(111)": 0.323}}}, "at_0_K": {"Hall_coefficient_1e-10_m3_C": {"r²SCAN": {"equal_mean_free_paths": {"field along a": 1.44, "field along c": 7.22, "mean": 3.37}, "equal_relaxation_times": {"field along a": 0.798, "field along c": 10.8, "mean": 4.12}}}, "largest_change_of_a_component_with_finer_meshes_and_sheets_in_r²SCAN": {"equal_mean_free_paths": {"1e-10_m3_C": 0.013, "percent_of_the_largest_component": 0.2}, "equal_relaxation_times": {"1e-10_m3_C": 0.037, "percent_of_the_largest_component": 0.3}}}, "copper_calculated_likewise": {"Hall_coefficient_at_295_K_1e-10_m3_C": {"with_the_phonons'_scattering": {"r²SCAN": -0.399, "PBEsol": -0.389, "RPBE": -0.477}, "equal_mean_free_paths": {"r²SCAN": -0.357, "PBEsol": -0.358, "LAK": -0.35, "HSE06": -0.375}, "equal_relaxation_times": {"r²SCAN": -0.452, "PBEsol": -0.453, "LAK": -0.444, "HSE06": -0.472}}, "transverse_magnetoresistance_at_100_T_nm_percent": {"r²SCAN": 0.027, "PBEsol": 0.027, "LAK": 0.027, "HSE06": 0.028}}, "structure_in_r²SCAN": {"conventional_cell": {"lengths_A": [10.3848, 10.3848, 3.6214], "angles_deg": [90.0, 90.0, 90.0]}, "primitive_vectors_A": [[-5.1924, 5.1924, 1.8107], [5.1924, -5.1924, 1.8107], [5.1924, 5.1924, -1.8107]], "fractional_sites": [["Nb", 0.0, 0.0, 0.0], ["Nb", 0.3778, 0.3126, 0.6903], ["Nb", 0.6222, 0.6874, 0.3097], ["Nb", 0.3126, 0.6222, 0.9348], ["Nb", 0.6874, 0.3778, 0.0652], ["Pd", 0.5955, 0.1154, 0.7109], ["Pd", 0.4045, 0.8846, 0.2891], ["Pd", 0.1154, 0.4045, 0.5199], ["Pd", 0.8846, 0.5955, 0.4801], ["P", 0.2437, 0.0594, 0.3031], ["P", 0.7563, 0.9406, 0.6969], ["P", 0.0594, 0.7563, 0.8157], ["P", 0.9406, 0.2437, 0.1843]]}, "run_times": ["relaxation of the crystal in our DFT code, with no result as it ran out of memory: 1,466 s on 32 vCPUs (AMD EPYC 9755).", "r²SCAN relaxation of the crystal, with a search for lower electronic states, in our DFT code (13 atoms): 123 s on one H100.", "r²SCAN Fermi sheets at 295 K, with their orbits in a magnetic field, in our DFT code (13 atoms): 683 s on 16 vCPUs (AMD EPYC).", "r²SCAN Fermi sheets at 0 K, with their orbits in a magnetic field, in our DFT code, 2 runs (13 atoms): 193 to 204 s each on 16 vCPUs (AMD EPYC, Intel Xeon).", "PBEsol Fermi sheets at 295 K, with their orbits in a magnetic field, in our DFT code, in which at least one calculation stopped for want of memory: 388 s on 16 vCPUs (AMD EPYC 9755).", "PBEsol Fermi sheets at 295 K, with their orbits in a magnetic field, in our DFT code (13 atoms): 200 s on 16 vCPUs (Intel Xeon).", "LAK Fermi sheets at 295 K, with their orbits in a magnetic field, in our DFT code (13 atoms): 442 s on 16 vCPUs (Intel Xeon).", "HSE06 Fermi sheets at 295 K, with their orbits in a magnetic field, in our DFT code (13 atoms): 945 s on 16 vCPUs (AMD EPYC 9R45).", "r²SCAN with spin–orbit coupling Fermi sheets at 295 K, with their orbits in a magnetic field, in our DFT code, in which at least one calculation stopped for want of memory: 838 s on 16 vCPUs (Intel Xeon).", "r²SCAN with spin–orbit coupling Fermi sheets at 295 K, with their orbits in a magnetic field, in our DFT code (13 atoms): 475 s on 16 vCPUs (Intel Xeon).", "PBEsol Fermi sheets at 295 K, for the sum over their triangles, in our DFT code (13 atoms): 168 s on 16 vCPUs (Intel Xeon).", "r²SCAN with spin–orbit coupling Fermi sheets at 295 K, for the sum over their triangles, in our DFT code (13 atoms): 1,283 s on 16 vCPUs (Intel Xeon)."]}